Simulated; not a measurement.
{"formula": "PbO", "space_group": "P4/nmm", "property": "Seebeck coefficient against doping and temperature", "of": {"carriers": "holes"}, "method": {"name": "Boltzmann equation at a constant relaxation time, on r²SCAN's bands with spin–orbit coupling and without rVV10", "program": "The DFT code and BoltzTraP2 26.3.1", "known_error": "In our only tests with gaps over 1 eV in r²SCAN, on three oxides and TiCoSb, whose gaps reach 2.2 eV, it fell short of all 14 measured coefficients, typically by a third."}, "notes": ["BoltzTraP2 interpolated the bands from 141 k-points that symmetry leaves distinct, and misses further points near the edges by about 1 meV.", "Each mass is that of one parabolic band with as many holes and the same conductivity or Seebeck coefficient.", "The values without an axis are for grains of all orientations side by side.", "While one sign of carrier conducts, the coefficient depends on how the relaxation time changes with energy, and not on its length. The second set of values has scattering in proportion to the density of states, which in doped crystals missed measurements by more, nearly always falling short, and sometimes had the wrong sign.", "The highest power factor is sought among the dopings of 10¹⁷ to 10²¹ per cm³ that give the coefficient the carriers' own sign, and leave the Fermi level within 0.5 eV of the gap.", "Doping only moves the Fermi level in the static crystal's bands, which is crude at 10²¹ per cm³. Phonon drag and polarons are left out, and whether the crystal can be so doped or so heated isn't calculated.", "The remaining notes are on the crystal's structure and ground state.", "The gap in r²SCAN+rVV10 is typically 20 to 30% too narrow, by our tests."], "caution": "Some of these results are doubtful; see the notes after them.", "structure": {"origin_choice": 2, "cell": {"a": 3.978, "c": 5.012}, "sites": [["Pb", "2c", 0.25, 0.25, 0.2363], ["O", "2a", 0.75, 0.25, 0]], "relaxed_in": "r²SCAN+rVV10", "starting_structure": "a measured one from the Crystallography Open Database"}, "values": {"net_doping_per_cm3": [1e+18, 1e+19, 1e+20, 1e+21], "seebeck_coefficient_microvolt_per_K": {"300 K": [633, 434, 235, 58], "600 K": [693, 495, 296, 104], "900 K": [728, 531, 332, 136]}, "seebeck_coefficient_with_scattering_by_density_of_states_microvolt_per_K": {"300 K": [632, 433, 234, 53], "600 K": [688, 489, 290, 95], "900 K": [711, 520, 322, 123]}, "seebeck_coefficient_by_axis_microvolt_per_K": {"a": {"300 K": [656, 457, 256, 66], "600 K": [712, 514, 314, 114], "900 K": [744, 547, 348, 147]}, "c": {"300 K": [618, 419, 220, 49], "600 K": [676, 478, 280, 91], "900 K": [711, 514, 315, 122]}}, "conductivity_over_relaxation_time_1e18_per_ohm_m_s": {"300 K": [0.015, 0.15, 1.5, 19], "600 K": [0.017, 0.17, 1.7, 19], "900 K": [0.018, 0.18, 1.8, 19]}, "conductivity_over_relaxation_time_by_axis_1e18_per_ohm_m_s": {"a": {"300 K": [0.0088, 0.089, 0.95, 15], "600 K": [0.012, 0.12, 1.2, 16], "900 K": [0.014, 0.14, 1.4, 16]}, "c": {"300 K": [0.027, 0.27, 2.7, 27], "600 K": [0.027, 0.27, 2.7, 26], "900 K": [0.026, 0.26, 2.6, 26]}}, "undoped_seebeck_coefficient_microvolt_per_K": {"900 K": -531}, "undoped_seebeck_coefficient_with_scattering_by_density_of_states_microvolt_per_K": {"900 K": -811}, "undoped_seebeck_coefficient_by_axis_microvolt_per_K": {"a": {"900 K": -629}, "c": {"900 K": -328}}, "undoped_conductivity_over_relaxation_time_1e18_per_ohm_m_s": {"900 K": 0.0012}, "undoped_conductivity_over_relaxation_time_by_axis_1e18_per_ohm_m_s": {"a": {"900 K": 0.0012}, "c": {"900 K": 0.0011}}, "undoped_carriers_of_each_sign_per_cm3": {"900 K": 1.3e+16}, "fermi_level_below_the_valence_band_top_eV": {"300 K": [-0.14, -0.08, -0.01, 0.15], "600 K": [-0.3, -0.19, -0.06, 0.14], "900 K": [-0.49, -0.31, -0.12, 0.13]}, "conductivity_mass_in_electron_masses": {"300 K": [1.9, 1.9, 1.8, 1.5], "600 K": [1.7, 1.7, 1.7, 1.5], "900 K": [1.6, 1.6, 1.6, 1.4]}, "seebeck_mass_in_electron_masses": {"300 K": [2.9, 2.9, 2.8, 2.0], "600 K": [2.4, 2.3, 2.3, 1.9], "900 K": [2.1, 2.1, 2.0, 1.8]}, "highest_power_factor_over_relaxation_time_1e10_W_per_m_K2_s": {"300 K": 9.9, "600 K": 23, "900 K": 37}, "doping_at_that_power_factor_per_cm3": {"300 K": 3e+20, "600 K": 5e+20, "900 K": 8e+20}, "seebeck_coefficient_at_that_power_factor_microvolt_per_K": {"300 K": 156, "600 K": 155, "900 K": 158}, "gap_of_these_bands_eV": 1.48}, "ground_state": {"method": "r²SCAN+rVV10", "program": "dft", "energy_above_hull_meV_per_atom": 0, "magnetic_order": "none"}, "notes_on_the_results": {"notes": ["The bands have a gap of 1.48 eV, against a gap of 1.53 eV without spin–orbit coupling.", "Within 0.3 eV of their top, the valence bands have maxima at Γ (one valley).", "The undoped values hang on the gap, and the coefficient above all on the assumption that electrons and holes have the same relaxation time. At 900 K they hold only for a perfect crystal, since a real one's defects can outnumber so few carriers. At 900 K the coefficient can be tens of μV/K off, since the sums count no state over 18 kT from the Fermi level. At 300 and 600 K the gap is too wide for the sums to give them."]}, "run_times": {"this_property": ["r²SCAN single point, 2 runs (4 atoms): 2 s (108 k-points) and 2 s (490 k-points) on 4 vCPUs.", "r²SCAN single point with band energies, 2 runs (4 atoms, 108 k-points): 2 s (bands at 13 k-points) and 3 s (bands at 89 k-points) on 4 vCPUs.", "r²SCAN+SOC single point with band energies, 3 runs (4 atoms, 108 k-points): from 11 s (bands at 19 k-points) to 19 s (bands at 102 k-points) on 4 vCPUs, summing to 43 s.", "BoltzTraP2, band interpolation and Boltzmann transport (4 atoms, 4 bands, 141 irreducible k-points): 5 s on 4 vCPUs (AMD EPYC).", "BoltzTraP2, band interpolation and search for valleys (4 atoms, 4 bands, 141 irreducible k-points): 3 s on 4 vCPUs (AMD EPYC).", "Together these used 4.0 vCPU-minutes."]}}